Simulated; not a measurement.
{"formula": "Ca2MnPt2", "space_group": "Immm", "property": "magnetic ground state among collinear orders", "method": {"name": "r²SCAN", "program": "dft", "known_error": "On metals of V to Ni other than oxides and halides in our tests, it told rightly whether a magnet has a net moment or is an antiferromagnet in 82 of 96, made strong magnets' net moments 14% too large on average, and gave moments to 13 of 22 that have no magnetic order. Its competing phases and elements may have used any of our builds. Put on one zero, their energies agreed within 0.13 meV per atom in nine of ten, but about one magnetic run in fifty ended in another state."}, "notes": ["The moments are spins alone, and a site's is that within a sphere whose radius is about 0.4 of its atom's shortest bond.", "The values with spin–orbit coupling rest on a further run, with no atom moved and the spins started along c. All the others leave it out.", "Plain r²SCAN's moments in the antiferromagnetic metals that we tested were about right where the measured ones are large, but 1 to 2 μB too high where those are about 2 μB or less. Plain r²SCAN also gives moments, small or large, to many metals that have no magnetic order."], "caution": "Some of these results are doubtful; see the notes after them.", "values": {"magnetic_order": "antiferromagnetic", "kind_of_order_is_decided_in_this_method": true, "net_moment_μB_per_formula_unit": 0.0, "site_moments_μB": {"Mn": [4.08, -4.08]}, "with_spin_orbit": {"sizes_of_spin_moments_μB": {"Mn": 4.07}}, "without_it_on_the_same_k_points": {"sizes_of_spin_moments_μB": {"Mn": 4.08}}, "list_of_orders": [{"order": "the ground state's order (spins opposed in all of the Mn–Mn pairs at 4.24 Å, half at 5.67 Å and half at 5.76 Å)", "energy_meV_per_magnetic_atom": -33}, {"order": "spins opposed in all of the Mn–Mn pairs at 4.24 Å, half at 5.67 Å and none at 5.76 Å", "energy_meV_per_magnetic_atom": -32}, {"order": "spins opposed in all of the Mn–Mn pairs at 4.24 Å, half at 5.67 Å and all at 5.76 Å", "energy_meV_per_magnetic_atom": -28}, {"order": "spins opposed in none of the Mn–Mn pairs at 4.24 Å, half at 5.67 Å and all at 5.76 Å", "energy_meV_per_magnetic_atom": -12.3}, {"order": "parallel spins", "energy_meV_per_magnetic_atom": 0}]}, "structure": {"cell": {"a": 4.281, "b": 5.681, "c": 8.827}, "sites": [["Ca", "4i", 0, 0, 0.2997], ["Mn", "2b", 0, 0.5, 0.5], ["Pt", "4g", 0, 0.2622, 0]], "relaxed_in": "r²SCAN", "starting_structure": "a calculated one, made by putting other elements into a structure from the Materials Project or the Crystallography Open Database and relaxing it with the learned potential PET-OMat"}, "ground_state": {"method": "r²SCAN", "program": "dft", "energy_above_hull_meV_per_atom": 0}, "notes_on_the_results": {"notes": ["By their coarse meshes of k-points, the list's energies can be several meV off.", "Spins are opposed in all of the Mn–Mn pairs at 4.28 Å and in half at 5.67 Å.", "This is the lowest state found from six collinear starts. The list's distances and energies, per Mn, are from rougher runs with fewer k-points, on the structure relaxed from parallel spins. With the two compared states relaxed and with the full k-points, this state lies 37 meV per Mn below parallel spins. The list leaves out further states, from +19.8 up.", "In its magnetic order, a distortion shifts atoms by up to 0.01 Å, which is averaged out in the structure that is given."]}}